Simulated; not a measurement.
{"formula": "C13H18N2O", "space_group": "P2_1", "property": "electric field gradients and quadrupole couplings", "method": {"name": "r²SCAN+rVV10", "program": "dft", "known_error": "In our tests on 74 crystals, 83 quadrupole couplings of various elements lay typically 10% from the measured ones, and within 25% four times in five, though small ones can be far off."}, "notes": ["The gradients are for atoms at rest. Vzz is the tensor's principal value of largest size. A coupling is the size of eQVzz/h, for the isotope's tabulated quadrupole moment Q (Stone, IAEA, INDC(NDS)-0833, 2021). A site's number counts its element's sites in the structure's order.", "Our tests had no ²H, and no ¹⁴N in a molecule. Where water or a CH₃, NH₃ or NH₄ group turns, a measured coupling is an average, and can be far smaller.", "The remaining notes are on the crystal's structure and ground state.", "In a crystal of molecules, the gap in r²SCAN+rVV10 was typically 35 to 45% narrower than by G₀W₀ in our tests."], "caution": "Some of these results are doubtful; see the notes after them.", "values": {"sites": {"C1": {"Vzz_1e21_V_per_m2": -0.69, "asymmetry": 0.72}, "C2": {"Vzz_1e21_V_per_m2": 1.72, "asymmetry": 0.85}, "C3": {"Vzz_1e21_V_per_m2": 2.98, "asymmetry": 0.13}, "C4": {"Vzz_1e21_V_per_m2": 2.22, "asymmetry": 0.26}, "C5": {"Vzz_1e21_V_per_m2": 2.7, "asymmetry": 0.43}, "C6": {"Vzz_1e21_V_per_m2": 3.01, "asymmetry": 0.33}, "C7": {"Vzz_1e21_V_per_m2": 3.65, "asymmetry": 0.41}, "C8": {"Vzz_1e21_V_per_m2": 3.28, "asymmetry": 0.02}, "C9": {"Vzz_1e21_V_per_m2": 0.49, "asymmetry": 0.55}, "C10": {"Vzz_1e21_V_per_m2": 2.24, "asymmetry": 0.32}, "C11": {"Vzz_1e21_V_per_m2": 2.71, "asymmetry": 0.18}, "C12": {"Vzz_1e21_V_per_m2": 3.04, "asymmetry": 0.11}, "C13": {"Vzz_1e21_V_per_m2": 2.95, "asymmetry": 0.17}, "H1": {"Vzz_1e21_V_per_m2": 2.75, "asymmetry": 0.07, "isotope": "2H", "quadrupole_coupling_size_MHz": 0.19, "highest_NQR_line_MHz": 0.146}, "H2": {"Vzz_1e21_V_per_m2": 2.86, "asymmetry": 0.06, "isotope": "2H", "quadrupole_coupling_size_MHz": 0.198, "highest_NQR_line_MHz": 0.151}, "H3": {"Vzz_1e21_V_per_m2": 2.74, "asymmetry": 0.03, "isotope": "2H", "quadrupole_coupling_size_MHz": 0.189, "highest_NQR_line_MHz": 0.143}, "H4": {"Vzz_1e21_V_per_m2": 2.72, "asymmetry": 0.06, "isotope": "2H", "quadrupole_coupling_size_MHz": 0.188, "highest_NQR_line_MHz": 0.144}, "H5": {"Vzz_1e21_V_per_m2": 2.74, "asymmetry": 0.02, "isotope": "2H", "quadrupole_coupling_size_MHz": 0.19, "highest_NQR_line_MHz": 0.143}, "H6": {"Vzz_1e21_V_per_m2": 2.71, "asymmetry": 0.05, "isotope": "2H", "quadrupole_coupling_size_MHz": 0.187, "highest_NQR_line_MHz": 0.143}, "H7": {"Vzz_1e21_V_per_m2": 2.64, "asymmetry": 0.06, "isotope": "2H", "quadrupole_coupling_size_MHz": 0.183, "highest_NQR_line_MHz": 0.14}, "H8": {"Vzz_1e21_V_per_m2": 2.75, "asymmetry": 0.03, "isotope": "2H", "quadrupole_coupling_size_MHz": 0.19, "highest_NQR_line_MHz": 0.144}, "H9": {"Vzz_1e21_V_per_m2": 2.62, "asymmetry": 0.02, "isotope": "2H", "quadrupole_coupling_size_MHz": 0.181, "highest_NQR_line_MHz": 0.136}, "H10": {"Vzz_1e21_V_per_m2": 2.72, "asymmetry": 0.04, "isotope": "2H", "quadrupole_coupling_size_MHz": 0.188, "highest_NQR_line_MHz": 0.143}, "H11": {"Vzz_1e21_V_per_m2": 2.77, "asymmetry": 0.06, "isotope": "2H", "quadrupole_coupling_size_MHz": 0.192, "highest_NQR_line_MHz": 0.147}, "H12": {"Vzz_1e21_V_per_m2": 2.63, "asymmetry": 0.05, "isotope": "2H", "quadrupole_coupling_size_MHz": 0.182, "highest_NQR_line_MHz": 0.139}, "H13": {"Vzz_1e21_V_per_m2": 2.85, "asymmetry": 0.07, "isotope": "2H", "quadrupole_coupling_size_MHz": 0.197, "highest_NQR_line_MHz": 0.151}, "H14": {"Vzz_1e21_V_per_m2": 2.9, "asymmetry": 0.06, "isotope": "2H", "quadrupole_coupling_size_MHz": 0.2, "highest_NQR_line_MHz": 0.153}, "H15": {"Vzz_1e21_V_per_m2": 2.72, "asymmetry": 0.07, "isotope": "2H", "quadrupole_coupling_size_MHz": 0.188, "highest_NQR_line_MHz": 0.144}, "H16": {"Vzz_1e21_V_per_m2": 3.27, "asymmetry": 0.15, "isotope": "2H", "quadrupole_coupling_size_MHz": 0.226, "highest_NQR_line_MHz": 0.178}, "H17": {"Vzz_1e21_V_per_m2": 2.72, "asymmetry": 0.03, "isotope": "2H", "quadrupole_coupling_size_MHz": 0.188, "highest_NQR_line_MHz": 0.142}, "H18": {"Vzz_1e21_V_per_m2": 2.87, "asymmetry": 0.06, "isotope": "2H", "quadrupole_coupling_size_MHz": 0.198, "highest_NQR_line_MHz": 0.152}, "O": {"Vzz_1e21_V_per_m2": -14.6, "asymmetry": 0.41, "isotope": "17O", "quadrupole_coupling_size_MHz": 9.02, "highest_NQR_line_MHz": 2.62}, "N1": {"Vzz_1e21_V_per_m2": -13.2, "asymmetry": 0.05, "Vzz_axis": "at 79° to its shortest bond (to C)", "isotope": "14N", "quadrupole_coupling_size_MHz": 6.52, "highest_NQR_line_MHz": 4.96}, "N2": {"Vzz_1e21_V_per_m2": -7.2, "asymmetry": 0.28, "Vzz_axis": "at 83° to the line to its nearest atom, an H", "isotope": "14N", "quadrupole_coupling_size_MHz": 3.56, "highest_NQR_line_MHz": 2.92}}}, "structure": {"cell": {"a": 5.859, "b": 6.782, "c": 13.863, "beta": 95.72}, "sites": [["C", "2a", 0.0135, -0.0046, 0.141], ["C", "2a", 0.0467, 0.5, 0.7526], ["C", "2a", 0.068, 0.8617, 0.4121], ["C", "2a", 0.1034, 0.3237, 0.3075], ["C", "2a", 0.1262, 0.8922, 0.3177], ["C", "2a", 0.178, 0.8859, 0.9155], ["C", "2a", 0.2008, 0.5202, 0.9284], ["C", "2a", 0.216, 0.7653, 0.4809], ["C", "2a", 0.2926, 0.9494, 0.8264], ["C", "2a", 0.3048, 0.7902, 0.7491], ["C", "2a", 0.338, 0.8244, 0.2941], ["C", "2a", 0.4277, 0.6985, 0.4566], ["C", "2a", 0.4878, 0.7289, 0.3635], ["H", "2a", -0.007, 0.8717, 0.8987], ["H", "2a", 0.0957, 0.4155, 0.5687], ["H", "2a", 0.0788, 0.8496, 0.1248], ["H", "2a", 0.0516, 0.4511, 0.3485], ["H", "2a", 0.1464, 0.1041, 0.1301], ["H", "2a", 0.166, 0.7402, 0.5532], ["H", "2a", 0.1783, 0.3813, 0.2433], ["H", "2a", 0.2004, 0.0791, 0.7959], ["H", "2a", 0.2088, 0.4191, 0.7521], ["H", "2a", 0.2062, 1.0007, 0.9705], ["H", "2a", 0.2394, 0.2474, 0.3523], ["H", "2a", 0.3791, 0.8581, 0.6875], ["H", "2a", 0.3887, 0.8445, 0.2216], ["H", "2a", 0.3472, 0.1782, 0.6555], ["H", "2a", 0.4253, 0.675, 0.7761], ["H", "2a", 0.4241, 0.7142, 0.9963], ["H", "2a", 0.4682, 0.9985, 0.8489], ["H", "2a", 0.4558, 0.1221, 0.4903], ["O", "2a", 0.3125, 0.3718, 0.9565], ["N", "2a", 0.0909, 0.6938, 0.7133], ["N", "2a", 0.2683, 0.702, 0.9571]], "relaxed_in": "r²SCAN+rVV10", "starting_structure": "a measured one from the Crystallography Open Database"}, "ground_state": {"method": "r²SCAN+rVV10", "program": "dft", "energy_above_hull_meV_per_atom": 138, "magnetic_order": "none"}, "notes_on_the_results": {"notes": ["By Löwdin's projections, N1's p orbital along the axis of Vzz holds 1.74 electrons, and the two across it 1.13 each on average; N2's p orbital along the axis of Vzz holds 1.60 electrons, and the two across it 1.24 each on average. These counts move charge from anions to cations, so they compare only between sites with like neighbours, and to about 0.03 electron. In our tests such counts followed large changes of a gradient, but not always those of about 10%.", "Where the asymmetry is near 1, Vzz's sign and axis say little.", "The remaining notes are on the crystal's structure and ground state.", "Its volume ends 5% smaller than in the measured structure from which it began. The calculation leaves out thermal and zero-point expansion."]}, "run_times": {"this_property": ["r²SCAN+rVV10 single point with electric field gradients (68 atoms, 72 k-points): 24 s on 16 vCPUs (Intel Xeon).", "r²SCAN+rVV10 single point (68 atoms, 72 k-points): 19 s on 16 vCPUs (AMD EPYC).", "Together these used 11 vCPU-minutes."]}}